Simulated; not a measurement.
{"material": "amorphous Al₅₆Zr₃₉Hf₅ oxide", "nominal_atomic_percent": {"Al": 20.59, "Hf": 1.84, "O": 63.24, "Zr": 14.34}, "how_its_cells_were_made": "The learned potential PET-MAD-S 1.6 cooled 6 melts of about 99 atoms (starting temperature 3400 to 4000 K) at 75 to 87 K/ps, with its pressure corrected to DFT's, to 45% of their starting temperature, and then to 300 K in a few ps. VASP, in r²SCAN+rVV10 without spin, then relaxed each glass's atoms and volume at 0 K. Springs kept the hot anions from pairing. So fast a quench leaves more disorder than a real glass has, and the composition may really crystallise or unmix.", "cell": "Number 5 of 6. One cell's values scatter about the glass's.", "atoms_in_the_cell": {"Al": 20, "Hf": 2, "O": 62, "Zr": 14}, "structure": {"method": "A learned potential's quench, last relaxed in r²SCAN+rVV10 by our DFT code.", "cubic_cell_side_angstrom": 10.489, "positions_angstrom": {"Al": [[9.77, 10.46, 8.85], [5.59, 3.49, 2.48], [3.81, 8.89, 7.31], [0.35, 3.58, 8.12], [9.46, 8.24, 6.9], [6.95, 9.85, 7.37], [8.05, 2.02, 3.55], [4.68, 5.71, 3.45], [1.5, 0.79, 7.07], [0.0, 4.1, 3.99], [8.09, 1.07, 0.94], [1.07, 1.6, 0.01], [5.17, 4.79, 6.56], [6.95, 9.07, 0.04], [2.4, 6.18, 7.53], [4.03, 8.38, 2.7], [2.32, 3.63, 5.75], [2.36, 0.25, 3.93], [6.91, 3.81, 10.3], [9.53, 7.02, 3.97]], "Hf": [[2.42, 9.07, 10.13], [7.74, 2.26, 7.16]], "O": [[9.93, 8.76, 8.51], [6.77, 3.9, 6.21], [9.0, 8.7, 3.46], [3.05, 10.41, 7.66], [9.03, 6.05, 2.51], [0.64, 10.4, 3.53], [0.68, 7.42, 3.11], [3.99, 5.38, 7.98], [3.89, 10.34, 10.24], [3.13, 1.34, 2.75], [2.86, 4.9, 0.84], [8.02, 9.02, 6.17], [5.5, 7.48, 3.36], [2.83, 7.7, 6.53], [4.21, 2.49, 8.54], [9.36, 3.59, 7.1], [9.38, 0.24, 0.09], [0.89, 0.71, 8.83], [4.05, 4.01, 3.18], [8.42, 1.44, 5.17], [9.97, 5.41, 5.0], [7.13, 3.05, 8.78], [1.34, 10.41, 0.78], [6.43, 6.27, 7.12], [6.01, 7.59, 0.38], [3.1, 8.0, 1.18], [5.62, 5.07, 9.9], [6.16, 5.15, 2.51], [0.58, 8.03, 0.48], [6.38, 2.15, 3.15], [2.14, 5.42, 5.84], [1.56, 2.69, 7.13], [4.9, 9.83, 2.34], [0.1, 10.43, 6.42], [0.86, 4.75, 2.57], [2.63, 0.99, 5.53], [5.36, 3.01, 0.75], [2.77, 2.35, 0.33], [4.12, 8.14, 8.86], [1.41, 3.12, 4.35], [8.32, 0.49, 8.02], [5.4, 8.99, 6.53], [8.68, 0.65, 2.57], [10.46, 7.92, 5.49], [3.13, 6.55, 3.21], [8.04, 5.22, 0.19], [1.82, 7.4, 8.85], [0.05, 3.01, 9.74], [0.52, 2.41, 1.57], [4.07, 3.41, 6.02], [8.36, 8.4, 0.91], [0.22, 5.56, 0.28], [9.13, 6.6, 7.62], [2.95, 9.02, 4.03], [7.9, 6.68, 4.87], [6.13, 0.92, 6.87], [8.04, 2.8, 0.82], [6.87, 8.76, 8.78], [1.0, 5.22, 8.21], [9.1, 3.4, 3.25], [4.96, 5.88, 5.18], [6.62, 0.27, 0.44]], "Zr": [[5.62, 6.91, 8.97], [2.32, 3.2, 2.26], [3.9, 3.92, 9.86], [10.12, 9.46, 1.72], [1.91, 7.28, 4.77], [6.2, 7.55, 5.3], [1.64, 6.46, 1.55], [4.25, 1.55, 6.87], [9.51, 10.22, 4.74], [9.73, 4.01, 1.17], [4.61, 0.84, 1.2], [10.46, 6.81, 9.27], [8.36, 5.27, 6.33], [7.42, 6.54, 1.58]]}}, "density": {"method": "The volume that VASP's r²SCAN+rVV10 gave after the learned potential's quench.", "known_error": "It was 4% from the measured density (root mean square) in 45 oxide glasses and dense films.", "g_per_cm3": 4.56}, "thermal_conductivity": {"method": "Calculated by the harmonic theory of Allen and Feldman, in r²SCAN+rVV10 without spin, by our plane-wave PAW DFT code. That relaxed the cell's atoms again at its volume, to 0.003 eV/Å, and found its force constants by perturbation theory, at 500 eV and Γ. They were interpolated to 4×4×4 wavevectors, with the long-ranged forces of the Born charges. A mode's diffusivity sums its couplings to the others by the heat flux, and we gave that sum's delta function a Gaussian's standard deviation of 1.4 meV, which is four spacings of the lower half of the modes. The modes have Bose–Einstein statistics, and the structure is frozen at every temperature. Anharmonicity, the long free paths of sound waves, any electrons' heat and a film's interfaces are left out.", "known_error": "It usually reads low, and it failed its check on films. For about 55 bulk oxide glasses at room temperature, it gave a median 0.8 of the measured value, and 0.65 to 1.1 for eight in ten. About a quarter of those were measured as diffusivities, which we multiplied by our own heat capacities. For 19 oxide and nitride films the median was 0.8 too, but that range was 0.5 to 1.6, and it predicted the changes between one laboratory's films no better than assuming none. In–Zn and In–Ga–Zn oxides read 0.45 to 0.75, and no oxide of Hf or Zr could be checked. Other temperatures are nearly unchecked, and the cold values can be much lower still, as Si₃N₄'s was at 100 K.", "at_300_k_w_per_m_k": 1.02, "along_x_y_and_z_at_300_k_w_per_m_k": [0.969, 1.12, 0.974], "by_temperature_w_per_m_k": {"100 K": 0.443, "150 K": 0.656, "200 K": 0.817, "250 K": 0.936, "300 K": 1.02, "400 K": 1.13, "500 K": 1.2, "600 K": 1.23}}, "dielectric_response": {"method": "Perturbation theory in r²SCAN+rVV10 by our DFT code, on a shifted 2×2×2 mesh, with the ions' part from the harmonic modes at Γ. One soft mode can dominate that part in a cell.", "known_error": "These weren't themselves checked against measurements. In 356 oxide cells both constants were a median 2% above those of a method in VASP, whose static constant erred by about 25% against measured oxides. That one was 1.6 to 1.8 times too high for five of nine films with much La or Zr, and only 0.4 to 0.6 of the four highest measured constants, those of Nb₂O₅, SrTa₂O₆, LaLuO₃ and a bismuth borate.", "electronic_dielectric_constant": 3.65, "static_dielectric_constant": 13.8, "mean_born_charges_e": {"Al": 2.92, "Hf": 4.97, "O": -2.18, "Zr": 4.76}}, "run_times": ["r²SCAN+rVV10 relaxation, perturbation theory with a field and Allen–Feldman sums in our DFT code (98 atoms): 587 s on 16 vCPUs (AMD EPYC)."]}